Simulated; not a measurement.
{"material": "amorphous SiO₂/largely crystalline HfO₂ with an oxide layer of Th, at 10.9×10¹⁴ cations/cm²", "family": "thinner and thicker dipole layers between amorphous silica and largely crystalline hafnia", "design": {"dopant": "Th", "codopant": null, "share": 50, "cations": 12}, "added_cations_1e14_per_cm2": {"Th": 10.88}, "method": "Learned potentials made this structure. NEP89 quenched the two films, and PET-MAD relaxed them, and then, with every mass set to 25 u, melted the middle of the stack at 5000 K, held it at 3200 K for 4.5 ps, cooled it to 1400 K in 9 ps and then to 100 K, and relaxed it. r²SCAN at 500 eV (PAW, Γ point, dipole correction) then relaxed it for up to 12 steps, towards 0.12 eV/Å. Atoms tagged 0 stayed where the potentials put them, and those tagged 2 moved as one body. The undoped stacks' and crystalline oxides' values were calculated beforehand in the DFT code, with the same PAW files. A threshold shift is the vacuum step of a blank, which is the same stack with a layer of HfO₂, less this stack's. The blank's layer has as many cations as this one. What HSE06 adds to the blank is taken from a blank with eight. No cell was tested for whether bonds still join the silica to the hafnia.", "check_against_measurements": "At this dose the method failed its check. With La, Al and Y, mean shifts from the blank were 0.37 V off, where predicting no shift gives 0.29, though the three came out in the measured order. From the stack with no layer, which wasn't the check's zero, they were 0.20 V off. The measured values were interpolated or scaled from other doses, and the other elements and quantities are unchecked at this one. No measured shift was compared for Th.", "limits": "There is no silicon channel, gate metal or fixed charge, and the layer was put at the interface by hand. The potentials have no explicit long-range electrostatics. PET-MAD's energies favour large dipoles more than r²SCAN's do, so it probably exaggerates differences between layers. The slab's free faces can set its gap. The melt's height is fixed by an assumed volume for each oxide, which the added thickness mostly repeats.", "note": "This is one small glass. Its step scatters from glass to glass by 0.6 to 1.2 V, depending on the layer, so only the mean of many is a prediction. A state's shares are as the DFT code divides it among the atoms, and another division would give other shares.", "zero_of_the_shifts": "The blank only adds HfO₂ to HfO₂, which should shift nothing, yet its vacuum step lies 0.41 ± 0.05 V from that of the stack with no layer, for an unknown cause. So the zero of these shifts is unsure by about that much, and those from the blank were mostly more negative than the measured ones.", "threshold_shift_of_all_cells_V": {"mean": -0.515, "standard_error": 0.069, "cells": 127, "mean_from_the_stack_with_no_layer": -0.105}, "r2SCAN": {"vacuum_step_hafnia_less_silica_eV": -0.594, "slab_gap_eV": 4.202, "highest_filled_state_shares": {"O": 0.96, "Si": 0.0, "Hf": 0.04, "Th": 0.0}, "lowest_empty_state_shares": {"O": 0.47, "Si": 0.0, "Hf": 0.5, "Th": 0.03}, "threshold_shift_V": -0.843, "largest_force_left_eV_per_angstrom": 0.087, "dopants": {"Th": {"effective_coordination_number": 5.89, "oxygen_bond_angstrom": 2.352, "share_of_its_oxygens_on_Si": 0.33, "share_of_its_oxygens_on_Hf": 0.51}}, "Si_O_Si_bridges": 41, "oxygens_on_one_Si": 14, "O_O_bonds": 0}, "structure_from_the_learned_potentials": {"cell_angstrom": [10.5, 10.5, 31.0], "elements": "O O O O Si O Si O O O O O Si O O Si Si Si O Si Si O O O Si O Si O O Si O O O Si O O O O O Si Si O O Si O O O O O Si Si O O O O O O Si Si O Si O O O Si Si O O Si O O Si O Hf Hf O O O O O O O O O O O O Hf O O Hf Hf O O O Hf Hf O O Hf O Hf Hf O Hf Hf Hf Hf O O Hf O Hf O O O O O O O O O O Hf O O O O Hf Hf Hf Hf O O O O Hf O Hf O O Hf O O O O O O O O O Th Th O O O Th Th Th O O O O O Th O O Th Th Th O O Th O O O O Th Th O", "tags": "010011110010000101000110111100010010000011101100100010111111000110101101212112222211122112221222111211121121112222121111211121222112122222212111111111111111111111111111111111111111", "positions_angstrom": [[7.958, 3.794, 7.487], [6.318, 8.79, 9.881], [5.118, 6.359, 5.187], [9.864, 5.05, 5.936], [3.11, 9.239, 9.448], [1.188, 3.209, 9.922], [4.27, 4.043, 10.006], [0.613, 4.341, 14.716], [9.252, 0.925, 7.638], [0.346, 1.408, 5.505], [5.27, 2.105, 13.337], [6.62, 9.999, 7.501], [1.799, 3.466, 8.449], [5.679, 4.941, 7.276], [5.818, 0.955, 5.328], [0.563, 7.811, 11.789], [1.825, 1.175, 6.183], [3.592, 6.902, 11.442], [1.164, 7.209, 6.394], [4.845, 2.131, 5.878], [5.746, 4.946, 5.643], [5.883, 3.76, 9.584], [7.943, 7.131, 17.404], [1.703, 10.051, 6.188], [1.997, 2.874, 11.315], [2.022, 7.091, 12.004], [7.589, 6.586, 15.892], [5.928, 0.344, 11.636], [5.318, 7.782, 7.516], [0.31, 5.913, 6.968], [3.46, 8.271, 5.842], [3.844, 10.176, 13.332], [8.858, 8.914, 8.667], [5.643, 9.071, 8.45], [3.654, 7.919, 10.18], [2.117, 8.838, 8.267], [7.311, 4.863, 5.178], [4.976, 3.59, 5.126], [1.847, 2.175, 7.471], [2.095, 8.552, 6.668], [9.323, 7.444, 9.266], [0.533, 9.447, 12.123], [7.893, 0.422, 10.012], [9.296, 1.217, 6.009], [1.786, 3.979, 12.455], [3.364, 3.923, 8.678], [4.357, 10.012, 8.768], [9.771, 6.56, 7.993], [8.193, 6.732, 10.146], [6.4, 3.652, 7.96], [5.002, 7.804, 5.916], [8.697, 2.614, 5.432], [0.132, 7.65, 10.245], [8.28, 0.032, 5.459], [10.442, 0.26, 9.868], [2.209, 8.281, 14.924], [3.614, 2.879, 10.983], [9.11, 0.001, 8.973], [6.999, 9.858, 10.901], [8.633, 4.542, 12.11], [6.719, 10.214, 5.863], [3.318, 1.574, 5.605], [5.481, 2.404, 7.388], [10.004, 7.253, 12.896], [0.99, 0.129, 11.084], [8.514, 4.124, 5.99], [2.418, 10.23, 10.473], [6.064, 8.851, 5.239], [5.19, 0.501, 13.11], [4.244, 10.2, 16.109], [1.253, 4.799, 7.7], [2.071, 4.098, 14.051], [6.344, 2.459, 24.05], [3.313, 9.608, 21.752], [7.809, 2.457, 25.442], [6.336, 4.252, 18.533], [10.423, 4.132, 22.288], [1.091, 5.96, 24.053], [1.092, 9.464, 24.05], [1.094, 2.462, 24.06], [9.067, 9.472, 23.852], [3.855, 7.713, 25.809], [2.644, 4.011, 21.954], [4.054, 7.567, 17.315], [7.68, 9.922, 16.208], [6.661, 4.205, 25.872], [3.818, 9.474, 23.853], [1.102, 2.55, 21.794], [6.095, 5.86, 16.129], [3.854, 4.211, 25.819], [5.231, 7.708, 24.343], [7.814, 5.956, 25.441], [8.866, 5.633, 15.499], [1.416, 7.712, 25.862], [9.07, 2.46, 23.86], [5.225, 0.71, 24.342], [4.997, 6.012, 18.09], [3.929, 7.662, 21.979], [5.329, 4.321, 22.087], [10.475, 0.712, 24.344], [5.47, 6.068, 20.143], [6.752, 4.42, 20.452], [5.938, 0.15, 20.267], [6.667, 7.707, 25.868], [3.847, 5.772, 21.388], [6.023, 0.497, 16.292], [7.814, 9.461, 25.439], [4.164, 2.558, 21.646], [5.032, 0.576, 22.126], [2.64, 1.228, 21.548], [2.564, 5.96, 25.439], [6.341, 9.459, 24.053], [2.562, 2.461, 25.447], [9.101, 4.211, 25.816], [0.4, 5.803, 19.993], [1.41, 0.709, 25.871], [0.841, 6.444, 17.39], [8.502, 1.829, 17.414], [3.083, 6.137, 19.454], [9.529, 4.345, 18.005], [9.101, 0.709, 25.817], [10.3, 7.64, 22.216], [1.668, 9.126, 20.744], [9.775, 5.85, 21.612], [6.658, 0.71, 25.868], [7.554, 9.694, 20.636], [3.852, 0.712, 25.815], [1.413, 4.213, 25.874], [10.479, 7.712, 24.34], [4.959, 2.679, 18.333], [9.541, 6.35, 18.482], [10.478, 4.209, 24.348], [8.243, 5.908, 20.334], [9.068, 5.962, 23.856], [9.106, 7.713, 25.809], [3.821, 5.957, 23.856], [2.562, 9.464, 25.437], [3.818, 2.464, 23.861], [5.226, 4.206, 24.347], [0.02, 0.886, 22.228], [6.342, 5.955, 24.057], [9.372, 2.561, 19.086], [3.753, 3.541, 19.811], [3.995, 4.504, 17.292], [7.317, 7.533, 14.561], [4.026, 5.455, 10.79], [9.904, 8.469, 15.598], [3.146, 2.0, 17.793], [4.619, 7.302, 12.618], [10.086, 8.296, 19.025], [0.739, 2.882, 19.873], [7.599, 6.414, 12.26], [2.174, 8.194, 18.715], [1.438, 9.893, 17.484], [5.774, 2.259, 20.321], [6.092, 4.771, 12.885], [9.733, 9.585, 21.158], [9.347, 3.177, 15.779], [4.287, 8.337, 14.695], [10.284, 0.761, 15.483], [1.304, 1.51, 11.863], [6.228, 10.326, 14.219], [7.461, 3.206, 14.586], [8.67, 1.15, 13.043], [8.691, 9.706, 14.051], [8.288, 3.164, 20.554], [2.872, 2.825, 14.658], [0.634, 6.74, 15.034], [1.899, 4.168, 18.411], [9.58, 10.03, 17.402], [5.542, 2.423, 16.326], [0.795, 2.698, 17.029], [7.411, 2.792, 12.334], [5.862, 0.724, 18.307], [4.28, 9.548, 20.009], [9.787, 0.6, 19.418], [7.773, 8.956, 11.99], [2.129, 1.045, 16.072], [5.127, 4.035, 14.785], [2.982, 5.394, 14.432]]}, "structure_after_r2SCAN": {"cell_angstrom": [10.5, 10.5, 31.0], "elements": "O O O O Si O Si O O O O O Si O O Si Si Si O Si Si O O O Si O Si O O Si O O O Si O O O O O Si Si O O Si O O O O O Si Si O O O O O O Si Si O Si O O O Si Si O O Si O O Si O Hf Hf O O O O O O O O O O O O Hf O O Hf Hf O O O Hf Hf O O Hf O Hf Hf O Hf Hf Hf Hf O O Hf O Hf O O O O O O O O O O Hf O O O O Hf Hf Hf Hf O O O O Hf O Hf O O Hf O O O O O O O O O Th Th O O O Th Th Th O O O O O Th O O Th Th Th O O Th O O O O Th Th O", "tags": "010011110010000101000110111100010010000011101100100010111111000110101101212112222211122112221222111211121121112222121111211121222112122222212111111111111111111111111111111111111111", "positions_angstrom": [[7.958, 3.794, 7.487], [6.352, 8.735, 9.838], [5.118, 6.359, 5.187], [9.864, 5.05, 5.936], [3.136, 9.194, 9.439], [1.196, 3.2, 9.924], [4.28, 3.995, 9.991], [0.922, 4.2, 14.854], [9.252, 0.925, 7.638], [0.346, 1.408, 5.505], [5.421, 2.007, 13.243], [6.62, 9.999, 7.501], [1.799, 3.466, 8.449], [5.679, 4.941, 7.276], [5.818, 0.955, 5.328], [0.639, 7.759, 11.722], [1.825, 1.175, 6.183], [3.676, 6.87, 11.394], [1.164, 7.209, 6.394], [4.845, 2.131, 5.878], [5.746, 4.946, 5.643], [5.896, 3.726, 9.568], [8.263, 6.942, 17.225], [1.703, 10.051, 6.188], [2.023, 2.833, 11.297], [2.101, 7.063, 11.946], [7.821, 6.424, 15.731], [5.916, 0.19, 11.587], [5.318, 7.782, 7.516], [0.31, 5.913, 6.968], [3.46, 8.271, 5.842], [3.897, 10.162, 13.468], [8.858, 8.914, 8.667], [5.643, 9.071, 8.45], [3.713, 7.855, 10.102], [2.117, 8.838, 8.267], [7.311, 4.863, 5.178], [4.976, 3.59, 5.126], [1.847, 2.175, 7.471], [2.095, 8.552, 6.668], [9.333, 7.443, 9.261], [0.567, 9.394, 12.108], [7.901, 0.415, 10.003], [9.296, 1.217, 6.009], [1.834, 3.909, 12.469], [3.371, 3.905, 8.662], [4.357, 10.012, 8.768], [9.771, 6.56, 7.993], [8.223, 6.695, 10.114], [6.4, 3.652, 7.96], [5.002, 7.804, 5.916], [8.697, 2.614, 5.432], [0.182, 7.653, 10.187], [8.28, 0.032, 5.459], [10.467, 0.249, 9.859], [2.475, 8.089, 14.96], [3.629, 2.809, 10.936], [9.125, -0.008, 8.974], [7.042, 9.774, 10.866], [8.785, 4.381, 11.919], [6.719, 10.214, 5.863], [3.318, 1.574, 5.605], [5.481, 2.404, 7.388], [10.105, 7.159, 12.81], [1.018, 0.086, 11.071], [8.514, 4.124, 5.99], [2.44, 10.14, 10.498], [6.064, 8.851, 5.239], [5.265, 0.399, 13.098], [4.509, 9.965, 16.11], [1.253, 4.799, 7.7], [2.302, 3.963, 14.035], [6.761, 2.219, 23.857], [3.636, 9.378, 21.545], [8.226, 2.217, 25.25], [6.611, 4.056, 18.351], [10.809, 3.906, 22.104], [1.508, 5.719, 23.86], [1.508, 9.224, 23.857], [1.511, 2.222, 23.867], [9.484, 9.232, 23.66], [4.272, 7.473, 25.616], [3.003, 3.768, 21.816], [4.393, 7.376, 17.155], [7.956, 9.781, 16.038], [7.078, 3.965, 25.679], [4.235, 9.234, 23.661], [1.46, 2.32, 21.578], [6.349, 5.687, 16.01], [4.27, 3.971, 25.627], [5.648, 7.468, 24.151], [8.231, 5.716, 25.249], [9.044, 5.492, 15.177], [1.833, 7.472, 25.669], [9.486, 2.22, 23.668], [5.642, 0.47, 24.149], [5.265, 5.794, 17.985], [4.047, 7.389, 21.73], [5.693, 4.088, 21.923], [10.892, 0.472, 24.152], [5.797, 5.843, 20.01], [7.073, 4.176, 20.266], [6.305, -0.064, 20.129], [7.084, 7.467, 25.675], [4.141, 5.496, 21.189], [6.283, 0.306, 16.2], [8.231, 9.221, 25.246], [4.528, 2.334, 21.483], [5.421, 0.363, 21.964], [3.018, 1.008, 21.339], [2.98, 5.719, 25.246], [6.758, 9.219, 23.861], [2.979, 2.221, 25.254], [9.518, 3.971, 25.623], [0.725, 5.59, 19.801], [1.827, 0.469, 25.678], [1.138, 6.271, 17.217], [8.712, 1.656, 17.207], [3.412, 5.9, 19.207], [9.849, 4.181, 17.728], [9.518, 0.469, 25.624], [10.679, 7.386, 22.021], [1.989, 8.978, 20.494], [10.119, 5.601, 21.428], [7.075, 0.47, 25.675], [7.909, 9.456, 20.442], [4.269, 0.472, 25.623], [1.83, 3.973, 25.681], [10.896, 7.472, 24.147], [5.241, 2.473, 18.186], [9.794, 6.117, 18.371], [10.894, 3.969, 24.155], [8.573, 5.717, 20.144], [9.485, 5.722, 23.663], [9.523, 7.473, 25.616], [4.238, 5.717, 23.663], [2.98, 9.224, 25.244], [4.236, 2.224, 23.669], [5.643, 3.966, 24.154], [0.427, 0.648, 22.046], [6.759, 5.715, 23.864], [9.737, 2.362, 18.818], [4.066, 3.351, 19.647], [4.284, 4.304, 17.096], [7.422, 7.43, 14.473], [4.037, 5.397, 10.773], [10.108, 8.325, 15.435], [3.418, 1.85, 17.568], [4.728, 7.279, 12.532], [10.366, 8.091, 18.854], [1.077, 2.718, 19.685], [7.784, 6.268, 12.261], [2.472, 7.942, 18.494], [1.671, 9.678, 17.324], [6.139, 2.078, 20.157], [6.264, 4.653, 12.757], [10.11, 9.357, 20.979], [9.561, 2.885, 15.531], [4.561, 8.123, 14.714], [10.529, 0.532, 15.253], [1.344, 1.462, 11.841], [6.373, 10.202, 14.114], [7.629, 3.11, 14.437], [8.869, 1.15, 13.011], [8.93, 9.642, 13.903], [8.694, 3.034, 20.302], [3.071, 2.653, 14.573], [0.829, 6.607, 14.924], [2.177, 3.913, 18.118], [9.84, 9.797, 17.27], [5.804, 2.211, 16.183], [0.94, 2.288, 16.983], [7.521, 2.676, 12.19], [6.139, 0.523, 18.189], [4.683, 9.304, 19.878], [10.054, 0.413, 19.252], [7.904, 8.899, 11.895], [2.416, 0.745, 15.88], [5.358, 3.884, 14.725], [3.262, 5.24, 14.314]]}, "run_times": ["melt and quench of 2 cells with the learned potential PET-MAD, 64 runs (180 atoms): 2,198 to 5,347 s each on 4 vCPUs (AMD EPYC, Intel Xeon).", "r²SCAN relaxation, 127 runs (180 atoms): 214 to 1,680 s each on 16 vCPUs (AMD EPYC, Intel Xeon).", "HSE06 single point, 4 runs (180 atoms): 546 to 1,137 s each on 16 vCPUs (AMD EPYC, Intel Xeon)."]}